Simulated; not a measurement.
{"formula": "Cd2GeP4", "space_group": "Pnma", "property": "band gap under pressure", "method": {"name": "r²SCAN, from cells of slightly less and more volume with the shape and atoms relaxed, at 0 K", "program": "dft", "known_error": "In our tests of r²SCAN on nine mostly stiff crystals without moments, the gap's dE/d ln V was on average 1.0 eV from the measured one and its dE/dP 7 meV per GPa, though a soft crystal's error per GPa can be many times that."}, "caution": "Some of these results are doubtful; see the notes after them.", "values": {"gap_slope_with_pressure_meV_per_GPa": 11.9, "gap_slope_with_log_volume_eV": -0.73, "least_direct_gap_slope_with_log_volume_eV": null, "hydrostatic_bulk_modulus_GPa": 60.8}, "structure": {"cell": {"a": 7.056, "b": 7.043, "c": 12.35}, "sites": [["Cd", "8d", 0.0914, 0.0185, 0.1331], ["Ge", "4c", 0.418, 0.25, 0.9206], ["P", "4c", 0.0959, 0.25, 0.4168], ["P", "4c", 0.0992, 0.25, 0.9621], ["P", "8d", 0.0433, 0.5151, 0.6708]], "relaxed_in": "r²SCAN", "starting_structure": "a guess, made by putting other elements into another crystal's structure, and relaxing or resizing it with learned potentials"}, "ground_state": {"method": "r²SCAN", "program": "dft", "energy_above_hull_meV_per_atom": 31, "band_gap_eV": 0.86, "magnetic_order": "none"}, "notes_on_the_results": {"notes": ["With 2% less and more volume (steps of 0.02 in ln V), and the shape and atoms relaxed, the pressure changes by +1.27 and −1.16 GPa, which is a bulk modulus of 60.8 GPa. Each 1% of volume changes a by 0.51%, b by 0.28% and c by 0.21%.", "The r²SCAN gap changes by +13 meV when squeezed and by −16 meV when stretched, so dE/d ln V is −0.73 eV and dE/dP is 11.9 meV per GPa.", "The least direct gap changes by +41 meV when squeezed and by −54 meV when stretched. Those make no single slope. The squeezed side alone gives a dE/d ln V of −2.07 eV and the stretched side −2.68, and neither counts as a result.", "A slope of under 1 eV in the volume is within the method's error, so even its sign is unsure.", "The remaining notes are on the crystal's structure and ground state.", "At its size, the gap in r²SCAN is typically 20 to 40% too narrow, by our tests, and can be under half the real one."]}, "run_times": {"this_property": ["r²SCAN relaxation in a fixed cell, 6 runs (28 atoms, 64 k-points): from 25 s (3 steps) to 48 s (6 steps) on 16 vCPUs (AMD EPYC), summing to 3.5 min.", "r²SCAN single point with band energies, 3 runs (28 atoms, bands at 35 k-points): from 18 s (36 k-points) to 24 s (48 k-points) on 16 vCPUs (AMD EPYC), summing to 61 s.", "Together these used 72 vCPU-minutes."]}}